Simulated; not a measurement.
{"formula": "LaYSn6", "space_group": "P4/mmm", "property": "relaxed structure and formation energy", "method": {"name": "r²SCAN", "program": "dft", "known_error": "On alloys and other crystals with few anions or none in our tests, it missed measured formation enthalpies by 0.05 eV per atom and volumes by 1.5% on average. Its competing phases and elements may have used any of our builds. Put on one zero, their energies agreed within 0.13 meV per atom in nine of ten, but about one magnetic run in fifty ended in another state."}, "notes": ["A learned potential took the relaxation's first steps, and DFT finished it. No distortion of lower symmetry was looked for, except any that an order of spins or orbitals brings, so the crystal may be unstable against one.", "The values with spin–orbit coupling rest on a further run, with no atom moved. All the others leave it out.", "The hull is built from a list of measured and predicted phases of these elements, in the same method. Most of those were relaxed by a learned potential and then loosely by DFT, which in a few left the potential's cell as it was.", "In our tests the cohesive energies of 22 transition metals missed by 0.4 eV per atom on average, and a compound carries its elements' errors in proportion.", "The states at the Fermi level are averaged over about 0.1 eV.", "A label such as Sn1 counts that element's sites, in the structure's order.", "The formation energy is relative to double hcp La, hcp Y (ferromagnetic in r²SCAN, unlike the real metal; the moments lower that metal by about 40 meV per Y atom) and grey Sn.", "Our list of phases has no other structure of this formula, so none was compared.", "r²SCAN puts grey tin, the reference for Sn, about 0.1 eV per atom too far below white tin, the metal (against the real difference in Mehl et al., arXiv:2010.07168). So a metal's formation energy can be about 0.1 eV too high for each Sn atom, as our fit to measured intermetallics also finds, with a wide scatter. That changes its energy above the hull only where elemental Sn is a competing phase."], "structure": {"cell": {"a": 4.766, "c": 9.43}, "sites": [["La", "1a", 0, 0, 0], ["Y", "1b", 0, 0, 0.5], ["Sn", "1c", 0.5, 0.5, 0], ["Sn", "1d", 0.5, 0.5, 0.5], ["Sn", "4i", 0, 0.5, 0.2568]], "relaxed_in": "r²SCAN", "before_relaxation": {"source": "a calculated one from the Alexandria database", "space_group": "P4/mmm", "cell": {"a": 4.823, "c": 9.295}, "sites": [["La", "1a", 0, 0, 0], ["Y", "1b", 0, 0, 0.5], ["Sn", "1c", 0.5, 0.5, 0], ["Sn", "1d", 0.5, 0.5, 0.5], ["Sn", "4i", 0, 0.5, 0.2561]]}}, "values": {"formation_energy_eV_per_atom": -0.483, "energy_above_hull_meV_per_atom": 38, "cohesive_energy_eV_per_atom": 3.93, "band_gap_eV": 0.0, "states_at_fermi_level_per_eV_per_atom": 0.62, "unenhanced_sommerfeld_coefficient_mJ_per_K2_per_mol_of_atoms": 1.47, "density_g_per_cm3": 7.29, "volume_Å3_per_atom": 26.77, "magnetic_order": "none", "formation_energy_with_spin_orbit_eV_per_atom": -0.482, "band_gap_with_spin_orbit_eV": 0.0, "states_at_fermi_level_with_spin_orbit_per_eV_per_atom": 0.64, "dimensions_of_bonding": 3, "is_polar": false, "nearest_neighbours_Å": {"Sn–Sn": 3.31, "Y–Sn": 3.31, "La–Sn": 3.37}, "neighbours": {"La": "12 Sn (4 at 3.37 and 8 at 3.40 Å) [cuboctahedron]", "Y": "12 Sn (8 at 3.31 and 4 at 3.37 Å) [cuboctahedron]", "Sn1": "4 La at 3.37 Å and 8 Sn at 3.40 Å [cuboctahedron]", "Sn2": "8 Sn at 3.31 Å and 4 Y at 3.37 Å", "Sn3": "2 Y at 3.31 Å, 8 Sn (2 at 3.31, 4 at 3.37 and 2 at 3.40 Å) and 2 La at 3.40 Å [cuboctahedron]"}, "lowest_mixture_of_other_formulas": [{"formula": "La2Sn5", "space_group": "Cmmm", "share_of_atoms": 0.438, "formation_energy_eV_per_atom": -0.641, "structure_is_from": "the Materials Project"}, {"formula": "Y2Sn5", "space_group": "Pmmn", "share_of_atoms": 0.438, "formation_energy_eV_per_atom": -0.549, "structure_is_by_analogy": true}, {"formula": "Sn", "share_of_atoms": 0.125}], "energy_above_that_mixture_meV_per_atom": 38}, "notes_on_the_results": {"notes": ["The relaxed crystal is itself among the listed phases, one built by analogy with a form of LaCeSn₆.", "No moments survive from a start with parallel spins."]}, "run_times": {"relaxation_and_ground_state": ["The learned potential PET-MAD, first guess at the structure, which DFT may not use (8 atoms): 11 s on 4 vCPUs (AMD EPYC).", "r²SCAN single point, 4 runs (8 atoms): from 9 s (144 k-points, light settings) to 13 s (432 k-points) on 4 vCPUs (AMD EPYC), summing to 43 s.", "r²SCAN relaxation (8 atoms, 192 k-points, 4 steps): 14 s on 4 vCPUs (AMD EPYC).", "r²SCAN relaxation (8 atoms, 432 k-points, 5 steps): 11 s on 16 vCPUs (AMD EPYC).", "r²SCAN single point with band energies (8 atoms, 192 k-points, bands at 121 k-points): 7 s on 16 vCPUs (AMD EPYC).", "r²SCAN single point with density of states (8 atoms, 108 k-points, 864-point k-mesh for the density of states): 11 s on 4 vCPUs (AMD EPYC).", "r²SCAN+SOC single point with density of states (8 atoms, 108 k-points, 864-point k-mesh for the density of states): 20 s on 16 vCPUs (AMD EPYC).", "Together these used 15 vCPU-minutes."]}}